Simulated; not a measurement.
{"material": "amorphous Zr₀.₉Sc₀.₁O₁.₉₅ on 4H-SiC", "family": "amorphous insulators on GaN and silicon carbide", "design": {"channel": "4H-SiC", "host": "Zr", "guest": "Sc", "share": 0.1, "nitrogen": 0}, "what": "band alignment of amorphous Zr₀.₉Sc₀.₁O₁.₉₅ on 4H-SiC(0001)", "method": "The line-up is the mean of 10 stacks in r²SCAN, and the insulator's edges are the median of 6 vibrating cells in dielectric-dependent PBE0. All were quenched with the learned potential PET-MAD. The channel's edges are HSE06's, with spin–orbit coupling. The code is our DFT code, but for the channel's lattice and spin–orbit shift and the permittivity, which are VASP's. The interfaces are abrupt, with no interlayer. A stack has a gap if r²SCAN gives it over 0.3 eV at its one k-point. The others are averaged in, and the barriers are unsound if they are the majority. The optical permittivity is from r²SCAN in VASP.", "check_against_measurements": {"summary": "Barriers for holes were compared with 18 photoemission values from three groups, mostly of simple oxides on GaN. A change of insulator within one group's values was 0.63 eV off, against 1.03 eV for predicting no change, but among the metal oxides alone it was hardly better than predicting no change. Barriers for electrons failed the same check (1.6 eV off, no better than no change), and oxynitrides, the interface's own dipole and the other properties are unchecked.", "properties": {"barrier for holes": {"bar": "missed, with an error in a change of 0.63 eV, where 0.5 was allowed and predicting no change gives 1.03", "least_change_taken_as_resolved": "0.65 eV"}}, "failed": {"barrier for electrons": "an error in a change of 1.63 eV, against a bar of 0.50 and 1.60 for predicting no change"}}, "known_limit": "Against 12 measured cases on GaN and SiC, ten of this method's conduction edges were within about 0.8 eV, as often high as low. MgO's was about 3 eV too low, and that of an oxide of Al and Ti 1.5 eV too high. So a change in the barrier for electrons between insulators was no better than predicting none.", "caveats": ["By our own rule, a cell is partly crystallised if its cations' strongest Bragg peak is over half a perfect crystal's. Glassy ones have 0.15 to 0.4 of it, and some lie between.", "The hybrid's gaps of these glasses can miss those of real films by about 2 eV either way. Silica's is 9.9 eV against a measured 8.9 (Afanas'ev and Stesmans, 2000), and MgO's barriers on GaN are 2.3 eV for holes and 0.1 for electrons, against a measured 1.2 and 2.8 (Supardan and colleagues, 2019)."], "percent_of_stacks_with_a_gap": 100.0, "channel_gap_ev": 3.137, "values": {"electron_barrier_ev": 0.359, "hole_barrier_ev": 2.124, "insulator_gap_ev": 5.62, "density_g_cm3": 5.049, "optical_permittivity": 4.449}, "standard_errors_of_sampling": {"electron_barrier_ev": 0.074, "hole_barrier_ev": 0.086, "insulator_gap_ev": 0.111, "density_g_cm3": 0.067, "optical_permittivity": 0.065}, "partly_crystallised_but_counted_with_the_rest": {"stacks": "0 of 10", "cells_of_the_glass": "0 of 6"}, "definitions": "The barrier for holes is the channel's valence edge less the insulator's, and that for electrons is the insulator's conduction edge less the channel's. By our own rule, the glass's valence edge passes over one filled level for every 20 anions, which in oxides usually puts it 0.2 to 0.7 eV under the highest, and with nitrogen can put it further. Its conduction edge passes over up to as many empty levels that are spread over fewer than ten atoms.", "run_times": ["r²SCAN and HSE06 on the channel's crystal in our DFT code (8 atoms): 8 s on 16 vCPUs (Intel Xeon).", "melt, quench and vibrations of the glass with PET-MAD, 6 runs (103 atoms): 1,187 to 2,094 s each on 4 vCPUs (AMD EPYC, Intel Xeon).", "r²SCAN relaxation of the glass in our DFT code, 6 runs (103 atoms): 127 to 1,680 s each on 16 vCPUs (AMD EPYC, Intel Xeon).", "levels of the glass in our DFT code, once with HSE06 and twice with dielectric-dependent PBE0, 6 runs (103 atoms): 206 to 635 s each on 16 vCPUs (AMD EPYC, Intel Xeon).", "melt and quench of the insulator on the channel with PET-MAD, 10 runs (283 atoms): 1,147 to 2,979 s each on 16 vCPUs (AMD EPYC).", "r²SCAN relaxation of the stack in our DFT code, 10 runs (379 atoms): 227 to 601 s each on 16 vCPUs (Intel Xeon)."]}